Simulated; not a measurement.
{"formula": "Ca3Ce2ThP6", "space_group": "C2/m", "property": "relaxed structure and formation energy", "method": {"name": "r²SCAN+rVV10", "program": "our DFT code", "known_error": "On compounds with a large volume per atom in our tests, it missed measured formation enthalpies by 0.06 eV per atom and volumes by 1.7% on average. Its competing phases and elements may have used any of our builds. Put on one zero, their energies agreed within 0.13 meV per atom in nine of ten, but about one magnetic run in fifty ended in another state."}, "notes": ["A learned potential took the relaxation's first steps, and DFT finished it. No distortion of lower symmetry was looked for, except any that an order of spins or orbitals brings, so the crystal may be unstable against one.", "The values with spin–orbit coupling rest on a further run, with no atom moved. All the others leave it out. In our tests on ThN and ThTe, the coupling raised the formation energy by 0.01 eV per atom in our DFT code, but by 0.06 and 0.03 in VASP.", "The hull is built from a list of measured and predicted phases of these elements, in the same method. Most of those were relaxed by a learned potential and then loosely by DFT, which in a few left the potential's cell as it was.", "In our tests the cohesive energies of Th to Cm missed by up to 1 eV per atom.", "A label such as Ca1 counts that element's sites, in the structure's order.", "Our list of phases has no other structure of this formula, so none was compared.", "r²SCAN leaves the 4f electron of trivalent Ce at the Fermi level, which can make an insulator a metal. A partly filled 4f shell has several states in r²SCAN, and a calculation can end in one that is up to 0.1 eV per atom above the lowest.", "Thorium has no stable isotope, so this crystal is radioactive."], "caution": "Some of these results are doubtful; see the notes after them.", "values": {"formation_energy_eV_per_atom": -1.551, "energy_above_hull_meV_per_atom": 1, "cohesive_energy_eV_per_atom": 5.13, "band_gap_eV": 0.83, "gap_is_direct": false, "least_direct_gap_eV": 0.9, "density_g_per_cm3": 4.57, "volume_Å3_per_atom": 24.8, "magnetic_order": "none", "formation_energy_with_spin_orbit_eV_per_atom": -1.554, "band_gap_with_spin_orbit_eV": 0.78, "least_direct_gap_with_spin_orbit_eV": 0.82, "dimensions_of_bonding": 3, "is_polar": false, "nearest_neighbours_Å": {"Ce–P": 2.85, "Th–P": 2.89, "Ca–P": 2.95}, "neighbours": {"Ca1": "6 P (2 at 2.95 and 4 at 2.99 Å) [CaP₆ octahedron]", "Ca2": "6 P (2 at 2.95, 2 at 2.98 and 2 at 2.99 Å) [CaP₆ octahedron]", "Ce": "6 P at 2.85 Å [CeP₆ octahedron, angles 87 to 93°]", "Th": "6 P at 2.89 Å [ThP₆ octahedron, angles 87 to 93°]", "P1": "2 Ce at 2.85 Å, 1 Th at 2.89 Å and 3 Ca (1 at 2.95 and 2 at 2.98 Å)", "P2": "2 Ce at 2.85 Å, 1 Th at 2.89 Å and 3 Ca (1 at 2.95 and 2 at 2.99 Å)"}, "lowest_mixture_of_other_formulas": [{"formula": "CaCe5P6", "space_group": "C2/m", "share_of_atoms": 0.4, "formation_energy_eV_per_atom": -1.667, "structure_is_from": "Alexandria"}, {"formula": "CaThP2", "space_group": "R-3m", "share_of_atoms": 0.333, "formation_energy_eV_per_atom": -1.625, "structure_is_from": "Alexandria"}, {"formula": "CaP", "space_group": "P-62m", "share_of_atoms": 0.267, "formation_energy_eV_per_atom": -1.288, "structure_is_from": "the Materials Project"}], "energy_above_that_mixture_meV_per_atom": 1}, "structure": {"cell": {"a": 7.185, "b": 12.444, "c": 7.074, "beta": 109.79}, "sites": [["Ca", "2a", 0, 0, 0], ["Ca", "4g", 0, 0.3335, 0], ["Ce", "4h", 0, 0.1667, 0.5], ["Th", "2d", 0, 0.5, 0.5], ["P", "4i", 0.241, 0, 0.7358], ["P", "8j", 0.2472, 0.3312, 0.735]], "relaxed_in": "r²SCAN+rVV10", "before_relaxation": {"source": "a calculated one from the Alexandria database", "space_group": "C2/m", "cell": {"a": 7.212, "b": 12.49, "c": 7.087, "beta": 109.83}, "sites": [["Ca", "2a", 0, 0, 0], ["Ca", "4g", 0, 0.3336, 0], ["Ce", "4h", 0, 0.1667, 0.5], ["Th", "2d", 0, 0.5, 0.5], ["P", "4i", 0.2411, 0, 0.7345], ["P", "8j", 0.2466, 0.3314, 0.734]]}}, "notes_on_the_results": {"notes": ["Through its 6 P, each Ca shares edges with 6 Ca, 4 Ce and 2 Th, and corners with 4 Ce and 2 Th. Through its 6 P, Ce shares edges with 6 Ca, 3 Ce and 3 Th, and corners with 6 Ca. Through its 6 P, Th shares edges with 6 Ca and 6 Ce, and corners with 6 Ca.", "The formation energy is relative to fcc Ca, fcc Ce, fcc Th and black P (measured enthalpies usually start from red P or else from white P, which lies higher).", "No moments survive from a start with parallel spins.", "The band gap is indirect, from Γ to a point near k = (0.21, 1, 0.39). The least direct gap lies at Γ. Here k is in the reciprocal axes of the conventional cell.", "At its size, the gap in r²SCAN+rVV10 is typically 20 to 40% too narrow, by our tests, and can be under half the real one.", "Its Ce comes out tetravalent, with no moment, which is doubtful in a compound without N, O, F or Cl: in our tests Ce was trivalent in all 30 such compounds that had a gap and a measured structure, though most of their formulas ask for that. So the real crystal, if it exists, may have moments on Ce, and then a narrower gap or none, whatever the method's usual error."]}, "run_times": {"relaxation_and_ground_state": ["The learned potential PET-MAD, first guess at the structure, which DFT may not use (12 atoms): 11 s on 4 vCPUs (AMD EPYC).", "Our DFT code, r²SCAN+rVV10 single point, 2 runs (12 atoms, 36 k-points): 8 s and 38 s (spin-polarised) on 4 vCPUs.", "Our DFT code, r²SCAN+rVV10 single point, 2 runs (12 atoms): 8 s (135 k-points) and 10 s (192 k-points) on 16 vCPUs.", "Our DFT code, r²SCAN+rVV10 relaxation (12 atoms, 4×4×4 k-mesh, 5 steps): 12 s on 16 vCPUs (Intel Xeon).", "Our DFT code, r²SCAN+rVV10 single point with band energies, 2 runs (12 atoms, 100 k-points): 8 s (bands at 28 k-points) and 11 s (bands at 151 k-points) on 16 vCPUs.", "Our DFT code, r²SCAN+rVV10+SOC single point with band energies (12 atoms, 36 k-points, bands at 12 k-points): 10 s on 16 vCPUs (AMD EPYC).", "Together these used 20 vCPU-minutes."]}}